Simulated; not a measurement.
{"formula": "Ba4SnSbO", "space_group": "Cmcm", "property": "magnetic moments under pressure", "method": {"name": "r²SCAN+rVV10, from cells of slightly less and more volume with the shape and atoms relaxed, at 0 K", "program": "dft", "known_error": "In our tests of r²SCAN on three strongly magnetic metals, the net moment's fall with pressure was within 12% of the measured one in two of them, but three times too small in YFe₂, and in 29 crystals whose d ln m/d ln V was 1 or more, another meta-GGA found no magnetic order in half, and typically differed by a factor of two in the rest."}, "notes": ["The values leave out spin–orbit coupling."], "caution": "Some of these results are doubtful; see the notes after them.", "values": {"log_moment_slope_with_log_volume": null, "hydrostatic_bulk_modulus_GPa": 33.7}, "structure": {"cell": {"a": 7.463, "b": 18.299, "c": 7.451}, "sites": [["Ba", "4c", 0, 0.0747, 0.25], ["Ba", "4c", 0, 0.4145, 0.25], ["Ba", "8d", 0.25, 0.25, 0], ["Sn", "4c", 0, 0.6129, 0.25], ["Sb", "4c", 0, 0.8859, 0.25], ["O", "4c", 0, 0.262, 0.25]], "relaxed_in": "r²SCAN+rVV10", "starting_structure": "a calculated one from the Alexandria database"}, "ground_state": {"method": "r²SCAN+rVV10", "program": "dft", "energy_above_hull_meV_per_atom": 82, "magnetic_order": "ferromagnetic", "kind_of_order_is_decided_in_this_method": false}, "notes_on_the_results": {"notes": ["With 2% less and more volume (steps of 0.02 in ln V), and the shape and atoms relaxed, in the same magnetic order, the pressure changes by +0.71 and −0.64 GPa, which is a bulk modulus of 33.7 GPa. Each 1% of volume changes a by 0.26%, b by 0.47% and c by 0.26%.", "The integral of the spin density's size, which is 0.12 μB per atom, changes by −2.62% when squeezed and by +1.49% when stretched. Those make no single slope, as where the spin state changes. The squeezed side alone gives a d ln m/d ln V of 1.31 and the stretched side 0.74, and neither counts as a result.", "The remaining notes are on the crystal's structure and ground state.", "The magnetic order is undecided, since the lowest states are too close to rank with confidence. DFT often gives a metal weak moments that the real one lacks, so this one's may not be real.", "The moments vanish in a run with spin–orbit coupling, so the magnetic order that is given may exist only without it."]}, "run_times": {"this_property": ["r²SCAN+rVV10 relaxation in a fixed cell, 6 runs (14 atoms, 200 k-points, spin-polarised): from 76 s to 3.4 min (both of those: 3 steps) on 16 vCPUs (Intel Xeon), summing to 13 min."]}}